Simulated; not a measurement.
{"formula": "LaIrGeN", "space_group": "P4/nmm", "property": "Bader charges", "method": {"name": "r²SCAN, with Bader's analysis of the density", "program": "our DFT code", "known_error": "In our tests on over 100 crystals, our DFT code's and VASP's mean charges of an element differed by 0.01 e in the median, and by about 0.3 e at most, in perchlorates, where our DFT code's match a calculation with all the electrons."}, "notes": ["A Bader charge is not an oxidation state: in a salt it's usually smaller, and in an alloy it also counts how the atoms share the space.", "Our own script averages the atoms' charges, and gives any maximum of the density on a bond between two like atoms of a non-metal or metalloid to those atoms.", "Electrons between the atoms, as in an electride, count as an atom's unless the density has a maximum there.", "The values leave out spin–orbit coupling."], "structure": {"origin_choice": 2, "cell": {"a": 4.064, "c": 8.463}, "sites": [["La", "2c", 0.25, 0.25, 0.3431], ["Ir", "2a", 0.75, 0.25, 0], ["Ge", "2c", 0.25, 0.25, 0.8438], ["N", "2c", 0.25, 0.25, 0.6212]], "relaxed_in": "r²SCAN", "starting_structure": "a calculated one from the Alexandria database"}, "values": {"mean_charges_e": {"La": 1.83, "Ir": -0.84, "Ge": 0.73, "N": -1.72}, "mean_basin_volumes_Å3": {"La": 20.7, "Ir": 20.3, "Ge": 12.2, "N": 16.6}}, "ground_state": {"method": "r²SCAN", "program": "our DFT code", "energy_above_hull_meV_per_atom": 0, "magnetic_order": "none"}, "run_times": {"this_property": ["Our DFT code, r²SCAN single point with Bader charges (8 atoms, 576 k-points): 29 s on 4 vCPUs (AMD EPYC)."]}}